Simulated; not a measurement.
{"formula": "SrCaLa2Ir", "space_group": "P4/mmm", "property": "optical response and colour of a metal", "method": {"name": "r²SCAN", "program": "dft", "known_error": "In our tests on 21 metals, its reflectance near 633 nm missed the measured one by 4 percentage points in the median, but by 19 to 28 in copper, TiN and AuAl₂, and in an earlier test by 38 in VN."}, "notes": ["The spectrum is that of independent particles, without local fields or spin–orbit coupling. The free electrons' damping isn't calculated, but taken as 0.1 eV. The transitions between bands are smeared by 0.1 eV, and their lifetimes, which would smooth peaks and dips, are left out.", "A reflectance is a flat surface's at normal incidence, and the colour is that of its mirror reflection in daylight. They and ε are means over polarisations. The film is free-standing and has that mean ε, and the sunlight is AM1.5G. The sphere is far smaller than the wavelength, and a value for a range is a mean over photon energy. The dip is the lowest clear local minimum from 390 to 750 nm, and its place is only rough.", "r²SCAN misplaces the f levels of La, so the transitions from or to them are unreliable.", "The lowest plasmon is taken as the first energy at which ε₁ rises through zero with an ε₂ under 2, or under 5 if that zero is sharp. The strongest peak of energy loss can lie far higher. Over 8 eV ε₁ often grazes zero, so the plasmon can be many eV wide, and another zero could have counted. Its energy hasn't been tested against measurement."], "values": {"unscreened_plasma_energy_of_free_electrons_eV": 2.62, "least_unscreened_plasma_energy_over_polarisations_eV": 2.28, "polarisation_of_plasmon_and_onset": "across c", "lowest_plasmon_eV": 9.98, "interband_onset_eV": null, "reflectance_percent": {"450 nm": 46, "550 nm": 56, "633 nm": 53, "650 nm": 52}, "permittivity_at_633_nm": {"ε1": 0.34, "ε2": 16}, "dip_in_reflectance": {"wavelength_nm": 690, "reflectance_percent": 51}, "interband_ε2": {"0.5 eV": 40, "0.75 eV": 29, "1 eV": 25, "1.25 eV": 24, "1.5 eV": 18, "2 eV": 16, "3 eV": 8.4, "5 eV": 3.9}, "colour_CIELAB": {"L*": 79, "a*": -4, "b*": 8, "C*": 9}, "sunlight_absorbed_by_an_opaque_piece_percent": 45, "daylight_through_a_10_nm_film_percent": 31, "width_of_hyperbolic_range_eV": 0.0, "absorption_of_a_small_sphere_in_water_um2_per_um3": {"400 to 700 nm": 27, "700 to 1350 nm": 6.9}, "mean_interband_ε2_from_800_to_2500_nm": 27}, "structure": {"cell": {"a": 5.649, "c": 5.954}, "sites": [["Sr", "1a", 0, 0, 0], ["Ca", "1c", 0.5, 0.5, 0], ["La", "2e", 0, 0.5, 0.5], ["Ir", "1d", 0.5, 0.5, 0.5]], "relaxed_in": "r²SCAN", "starting_structure": "a calculated one from the Alexandria database"}, "ground_state": {"method": "r²SCAN", "program": "dft", "energy_above_hull_meV_per_atom": 40, "magnetic_order": "none"}, "notes_on_the_results": {"notes": ["The free electrons' plasma energy is 2.62 eV (2.8 across c and 2.3 along c). The plasmon is given for light polarised across c, where the crystal conducts best. That polarisation's ε₁ first rises through zero at 0.71 eV, but with an ε₂ of 28 that is too damped to count as a plasmon. The lowest zero that is sharp, or has little loss, is the plasmon at 9.98 eV.", "Up to 8 eV, the mean ε₂ of the transitions between bands has a local peak of 2.8 at 6.8 eV. For light polarised across c, the ε₂ of the transitions between bands is already over 1 at 0.3 eV, the lowest energy that is looked at, so no onset is given. A clear window, in which it stays under 1 just above the plasmon, is looked for only where the plasmon lies under 5 eV.", "At 633 nm, by axis, ε is 3.9 + 19i across c and −6.7 + 10i along c. Depending on the polarisation, it reflects 50% across c and 60% along c, a contrast of 10 points.", "The absorption of a small sphere of it in water has no strong, clear peak between 0.5 and 5 eV, but rises to 99 μm² per μm³ by 5 eV. The sphere's plasmon needs ε₁ near −3.5 and a small ε₂.", "From 5.87 eV to 7.30 eV, ε₁ is negative for one polarisation and positive for another, and that is the widest of several such stretches. But to count as hyperbolic it has to be larger in size than ε₂ in both, and no such range is 0.05 eV wide. Within that stretch it comes nearest at 6.52 eV, where ε is −1.1 + 2.2i across c and 1.2 + 2.5i along c."]}, "run_times": {"this_property": ["r²SCAN single point with independent-particle optics (5 atoms, 320 k-points, 80-point k-mesh for the optics, 120 bands, k·p interpolation between the k-points): 45 s on 4 vCPUs (AMD EPYC)."]}}